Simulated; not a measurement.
{"material": "amorphous SiO₂/largely crystalline HfO₂ with an oxide layer of 75% Sr and 25% Y", "family": "dipole layers between amorphous silica and largely crystalline hafnia", "design": {"dopant": "Y", "codopant": "Sr", "share": 75}, "added_cations_1e14_per_cm2": {"Sr": 5.44, "Y": 1.81}, "method": "Learned potentials made this structure. NEP89 quenched the two films, and PET-MAD relaxed them, and then, with every mass set to 25 u, melted the middle of the stack at 5000 K, held it at 3200 K for 4.5 ps, cooled it to 1400 K in 9 ps and then to 100 K, and relaxed it. r²SCAN at 500 eV (PAW, Γ point, dipole correction) then relaxed it for up to 12 steps, towards 0.12 eV/Å. Atoms tagged 0 stayed where the potentials put them, and those tagged 2 moved as one body. The undoped stacks' and crystalline oxides' values were calculated beforehand in the DFT code, with the same PAW files. A threshold shift is the vacuum step of a blank, which is the same stack with a layer of HfO₂, less this stack's.", "check_against_measurements": "This method missed its check: for six elements, differences between mean shifts were 0.32 V off, where 0.25 was allowed and predicting no change gives 0.44. That supports a large change's direction, and not its size. The other quantities are unchecked. Measured with Sr alone, in other stacks: the most negative of five caps of unknown dose (Kirsch et al., Applied Physics Letters, 2008), whose shifts were 0.25 to 0.6 V in size (Sivasubramani et al., VLSI Symposium 2007). Measured with Y alone, in other stacks: −0.14 V for 0.1 nm of its oxide, and −0.22 V for 0.7 nm (Zheng et al., IEEE Transactions on Electron Devices, 2022).", "limits": "There is no silicon channel, gate metal or fixed charge, and the layer was put at the interface by hand. The potentials have no explicit long-range electrostatics. PET-MAD's energies favour large dipoles more than r²SCAN's do, so it probably exaggerates differences between layers. The slab's free faces can set its gap. The melt's height is fixed by an assumed volume for each oxide, which the added thickness mostly repeats.", "note": "This is one small glass. Its step scatters from glass to glass by 0.6 to 1.2 V, depending on the layer, so only the mean of many is a prediction. A state's shares are as the DFT code divides it among the atoms, and another division would give other shares.", "zero_of_the_shifts": "The blank only adds HfO₂ to HfO₂, which should shift nothing, yet its vacuum step lies 0.26 ± 0.05 V from that of the stack with no layer, for an unknown cause. So the zero of these shifts is unsure by about that much, and those from the blank were mostly more negative than the measured ones.", "threshold_shift_of_all_cells_V": {"mean": -1.021, "standard_error": 0.069, "cells": 126, "mean_from_the_stack_with_no_layer": -0.76}, "r2SCAN": {"vacuum_step_hafnia_less_silica_eV": -0.447, "slab_gap_eV": 3.714, "highest_filled_state_shares": {"Si": 0.0, "O": 0.93, "Hf": 0.06, "Sr": 0.0, "Y": 0.0}, "lowest_empty_state_shares": {"Si": 0.09, "O": 0.58, "Hf": 0.04, "Sr": 0.18, "Y": 0.11}, "threshold_shift_V": -0.972, "largest_force_left_eV_per_angstrom": 0.19, "dopants": {"Sr": {"effective_coordination_number": 5.07, "oxygen_bond_angstrom": 2.55, "share_of_its_oxygens_on_Si": 0.72, "share_of_its_oxygens_on_Hf": 0.44}, "Y": {"effective_coordination_number": 5.15, "oxygen_bond_angstrom": 2.261, "share_of_its_oxygens_on_Si": 0.5, "share_of_its_oxygens_on_Hf": 0.6}}, "Si_O_Si_bridges": 41, "oxygens_on_one_Si": 14, "O_O_bonds": 0}, "structure_from_the_learned_potentials": {"cell_angstrom": [10.5, 10.5, 29.0], "elements": "Si O O Si Si Si Si O O Si Si O Si O O O O O O Si O O Si O O O O Si O Si O Si O O O O O O Si O O O Si O Si O Si Si O Si O Si Si O O Si O O O O O O O Si O Si O O O O O O O O O Hf Hf Hf O O O Hf O Hf O Hf O Hf Hf Hf O O O Hf O O Hf Hf O O Hf Hf O O O Hf O O Hf O O Hf O O O O O Hf Hf O O Hf O O Hf O O Hf Hf O O O O O O O O O O O Hf O O O Sr Sr O O O O O Sr O Y Y Sr Sr O O O Sr", "tags": "00011000001101010111011001100101111101110100111110001101111001001010101012121222221222212211211211212121112211121121212211221222211121121121112211111111111111111", "positions_angstrom": [[0.76, 0.581, 5.858], [4.452, 4.374, 8.024], [8.65, 3.185, 6.748], [1.828, 9.185, 12.62], [9.655, 5.219, 10.331], [4.683, 7.5, 6.558], [5.706, 1.906, 5.951], [0.191, 9.733, 6.565], [2.17, 0.05, 5.206], [8.631, 1.666, 6.158], [6.006, 7.358, 10.517], [5.227, 0.522, 11.711], [9.533, 9.768, 7.708], [3.826, 4.294, 15.073], [4.379, 6.017, 5.945], [0.148, 4.44, 11.414], [1.183, 1.844, 6.784], [2.627, 1.766, 11.972], [8.273, 5.256, 11.101], [8.864, 1.147, 12.039], [5.341, 3.475, 5.686], [5.865, 10.269, 9.238], [7.231, 7.82, 15.46], [3.704, 10.429, 7.461], [3.813, 7.754, 7.914], [6.732, 8.782, 11.117], [10.113, 6.828, 10.08], [9.352, 4.511, 7.351], [2.787, 3.875, 6.048], [4.656, 2.866, 15.094], [4.206, 8.718, 5.568], [9.949, 3.866, 12.792], [10.191, 9.498, 9.235], [6.49, 7.762, 14.025], [8.712, 2.763, 12.483], [7.703, 0.883, 10.86], [7.197, 1.58, 5.408], [6.004, 6.308, 11.725], [3.341, 4.223, 9.242], [4.118, 3.766, 10.539], [8.646, 0.603, 7.401], [0.674, 2.816, 13.452], [1.56, 3.396, 6.995], [2.054, 3.38, 8.54], [3.213, 7.282, 9.31], [7.841, 6.372, 15.885], [0.398, 8.282, 10.093], [3.624, 0.71, 11.234], [1.893, 8.166, 9.539], [7.62, 7.162, 7.706], [9.89, 1.242, 5.165], [4.726, 0.668, 8.491], [6.431, 10.353, 10.748], [2.912, 9.788, 11.544], [8.622, 8.436, 7.704], [1.159, 1.467, 12.6], [6.93, 6.968, 9.21], [3.741, 1.132, 9.684], [3.447, 1.755, 14.958], [9.582, 4.357, 8.947], [0.354, 4.46, 6.716], [0.538, 8.627, 11.717], [4.675, 0.869, 5.231], [4.265, 4.461, 6.4], [10.446, 1.165, 11.545], [3.661, 10.243, 5.836], [2.753, 5.757, 9.457], [8.454, 5.859, 7.122], [4.428, 7.695, 10.316], [5.608, 1.663, 7.568], [8.639, 8.732, 15.327], [6.298, 7.531, 6.82], [2.247, 1.685, 19.968], [6.502, 1.638, 23.832], [6.202, 8.669, 16.36], [5.064, 1.637, 22.307], [6.118, 1.677, 18.35], [10.32, 5.133, 22.302], [6.176, 10.386, 22.02], [8.947, 5.132, 23.771], [3.651, 6.893, 21.827], [10.314, 1.637, 22.304], [10.072, 3.357, 18.295], [5.062, 8.639, 22.312], [3.649, 10.39, 21.824], [7.65, 10.386, 23.405], [8.909, 3.377, 21.819], [3.48, 6.82, 19.656], [7.652, 6.885, 23.405], [7.653, 3.382, 23.403], [7.509, 8.432, 19.506], [0.614, 8.76, 16.389], [3.691, 8.642, 23.784], [0.8, 5.095, 18.438], [7.127, 10.496, 18.168], [8.902, 6.887, 21.82], [3.334, 10.377, 19.726], [8.538, 10.404, 19.702], [1.25, 8.638, 23.832], [10.081, 5.172, 20.16], [2.4, 6.887, 23.409], [8.528, 3.44, 19.666], [6.185, 3.386, 22.011], [10.04, 1.486, 20.135], [8.339, 1.283, 15.747], [3.394, 3.474, 19.787], [0.936, 3.385, 22.012], [6.508, 5.133, 23.832], [0.792, 1.654, 18.524], [4.527, 10.379, 18.061], [4.702, 7.149, 18.16], [2.401, 3.385, 23.406], [9.522, 4.973, 13.861], [2.316, 8.604, 19.952], [0.929, 6.887, 22.019], [4.812, 8.778, 20.209], [0.927, 10.388, 22.018], [8.646, 6.77, 19.774], [2.397, 10.388, 23.408], [8.943, 8.637, 23.775], [5.871, 2.874, 14.002], [5.817, 8.771, 18.374], [3.692, 1.638, 23.781], [3.658, 3.384, 21.823], [9.715, 10.497, 16.057], [6.177, 6.888, 22.021], [1.256, 5.134, 23.832], [10.314, 8.638, 22.304], [5.069, 5.134, 22.308], [9.857, 6.82, 18.088], [7.552, 5.204, 19.738], [10.027, 8.673, 20.126], [8.899, 10.388, 21.818], [4.671, 5.042, 20.155], [4.797, 1.837, 19.923], [6.503, 8.636, 23.835], [9.795, 10.439, 18.065], [7.343, 3.203, 18.052], [1.25, 1.64, 23.833], [7.494, 1.643, 20.025], [0.82, 8.557, 18.526], [1.862, 10.352, 18.251], [3.696, 5.136, 23.777], [8.943, 1.632, 23.778], [6.591, 0.292, 14.53], [4.402, 6.555, 13.635], [2.507, 8.175, 13.639], [1.298, 0.053, 13.468], [8.55, 0.081, 13.156], [1.915, 6.869, 18.205], [0.764, 1.354, 16.286], [8.323, 7.221, 12.54], [2.199, 5.084, 19.908], [1.828, 3.308, 15.663], [10.048, 6.833, 15.881], [2.718, 10.143, 15.95], [7.757, 3.691, 15.771], [2.187, 3.321, 17.955], [5.405, 2.411, 16.508], [0.704, 5.065, 16.332], [6.284, 3.793, 11.545]]}, "structure_after_r2SCAN": {"cell_angstrom": [10.5, 10.5, 29.0], "elements": "Si O O Si Si Si Si O O Si Si O Si O O O O O O Si O O Si O O O O Si O Si O Si O O O O O O Si O O O Si O Si O Si Si O Si O Si Si O O Si O O O O O O O Si O Si O O O O O O O O O Hf Hf Hf O O O Hf O Hf O Hf O Hf Hf Hf O O O Hf O O Hf Hf O O Hf Hf O O O Hf O O Hf O O Hf O O O O O Hf Hf O O Hf O O Hf O O Hf Hf O O O O O O O O O O O Hf O O O Sr Sr O O O O O Sr O Y Y Sr Sr O O O Sr", "tags": "00011000001101010111011001100101111101110100111110001101111001001010101012121222221222212211211211212121112211121121212211221222211121121121112211111111111111111", "positions_angstrom": [[0.76, 0.581, 5.858], [4.452, 4.374, 8.024], [8.65, 3.185, 6.748], [1.765, 9.314, 12.593], [9.649, 5.319, 10.265], [4.683, 7.5, 6.558], [5.706, 1.906, 5.951], [0.191, 9.733, 6.565], [2.17, 0.05, 5.206], [8.631, 1.666, 6.158], [5.99, 7.344, 10.512], [5.214, 0.543, 11.714], [9.533, 9.768, 7.708], [3.677, 4.717, 14.92], [4.379, 6.017, 5.945], [0.175, 4.596, 11.33], [1.183, 1.844, 6.784], [2.649, 1.864, 11.886], [8.262, 5.322, 11.022], [8.968, 1.262, 12.107], [5.341, 3.475, 5.686], [5.903, 10.346, 9.271], [7.02, 8.334, 15.184], [3.704, 10.429, 7.461], [3.813, 7.754, 7.914], [6.738, 8.747, 11.037], [10.096, 6.911, 9.989], [9.352, 4.511, 7.351], [2.787, 3.875, 6.048], [4.414, 3.246, 14.857], [4.206, 8.718, 5.568], [9.899, 3.975, 12.637], [10.196, 9.562, 9.213], [6.357, 8.56, 13.726], [8.684, 2.887, 12.26], [7.758, 0.694, 11.132], [7.197, 1.58, 5.408], [5.986, 6.356, 11.782], [3.318, 4.243, 9.225], [4.087, 3.792, 10.514], [8.646, 0.603, 7.401], [0.633, 2.978, 13.295], [1.56, 3.396, 6.995], [2.054, 3.38, 8.54], [3.191, 7.29, 9.303], [7.697, 6.827, 15.19], [0.388, 8.348, 10.075], [3.622, 0.762, 11.211], [1.894, 8.202, 9.551], [7.62, 7.162, 7.706], [9.89, 1.242, 5.165], [4.726, 0.668, 8.491], [6.423, 10.318, 10.804], [2.901, 9.848, 11.534], [8.622, 8.436, 7.704], [1.19, 1.62, 12.529], [6.89, 6.929, 9.188], [3.735, 1.149, 9.656], [3.14, 2.221, 14.685], [9.582, 4.357, 8.947], [0.354, 4.46, 6.716], [0.488, 8.743, 11.684], [4.675, 0.869, 5.231], [4.265, 4.461, 6.4], [10.486, 1.254, 11.469], [3.661, 10.243, 5.836], [2.703, 5.77, 9.388], [8.454, 5.859, 7.122], [4.407, 7.66, 10.318], [5.608, 1.663, 7.568], [8.351, 9.27, 15.406], [6.298, 7.531, 6.82], [1.852, 2.237, 19.732], [6.097, 2.174, 23.581], [5.87, 8.811, 16.196], [4.659, 2.173, 22.055], [5.77, 2.126, 18.116], [9.915, 5.668, 22.051], [5.771, 10.922, 21.768], [8.542, 5.667, 23.519], [3.246, 7.428, 21.576], [9.909, 2.172, 22.052], [9.627, 3.899, 17.965], [4.657, 9.174, 22.061], [3.244, 10.926, 21.573], [7.244, 10.921, 23.153], [8.504, 3.913, 21.568], [3.04, 7.351, 19.427], [7.247, 7.421, 23.153], [7.248, 3.918, 23.151], [7.125, 8.928, 19.297], [0.391, 9.348, 16.153], [3.286, 9.178, 23.533], [0.422, 5.607, 18.196], [6.772, 10.937, 17.889], [8.497, 7.423, 21.568], [2.986, 10.942, 19.482], [8.194, 10.896, 19.411], [0.845, 9.173, 23.58], [9.693, 5.685, 19.899], [1.994, 7.423, 23.158], [8.127, 3.955, 19.415], [5.78, 3.921, 21.76], [9.648, 2.052, 19.87], [8.033, 1.818, 15.702], [3.031, 4.007, 19.541], [0.531, 3.92, 21.76], [6.103, 5.669, 23.581], [0.409, 2.188, 18.27], [4.188, 10.847, 17.8], [4.237, 7.663, 17.934], [1.996, 3.92, 23.154], [9.416, 5.026, 13.719], [1.925, 9.173, 19.718], [0.524, 7.422, 21.767], [4.427, 9.31, 19.965], [0.522, 10.924, 21.767], [8.27, 7.282, 19.53], [1.992, 10.924, 23.157], [8.538, 9.173, 23.523], [5.639, 3.186, 13.774], [5.447, 9.23, 18.162], [3.287, 2.173, 23.529], [3.253, 3.919, 21.572], [9.467, 11.065, 15.673], [5.772, 7.424, 21.769], [0.851, 5.67, 23.58], [9.908, 9.173, 22.053], [4.664, 5.67, 22.056], [9.437, 7.336, 17.807], [7.164, 5.737, 19.506], [9.638, 9.207, 19.88], [8.494, 10.923, 21.566], [4.271, 5.583, 19.914], [4.399, 2.315, 19.668], [6.098, 9.172, 23.583], [9.499, 10.95, 17.815], [6.869, 3.76, 17.857], [0.845, 2.176, 23.582], [7.125, 2.123, 19.744], [0.452, 9.173, 18.31], [1.543, 10.927, 18.018], [3.291, 5.672, 23.525], [8.538, 2.168, 23.526], [6.349, 0.788, 14.469], [4.35, 6.905, 13.76], [2.352, 8.302, 13.654], [1.312, 0.218, 13.408], [8.927, 0.54, 13.519], [1.465, 7.418, 17.99], [0.477, 1.936, 16.052], [8.166, 7.075, 12.645], [1.801, 5.593, 19.665], [1.581, 3.829, 15.451], [9.912, 7.452, 15.714], [2.508, 10.628, 15.803], [7.762, 4.176, 15.712], [1.805, 3.854, 17.724], [5.116, 2.678, 16.233], [0.438, 5.601, 16.098], [6.227, 3.907, 11.488]]}, "run_times": ["melt and quench of 2 cells with the learned potential PET-MAD, 64 runs (161 atoms): 2,506 to 7,075 s each on 4 vCPUs (AMD EPYC, Intel Xeon).", "r²SCAN relaxation, 128 runs (161 atoms): 135 to 1,122 s each on 16 vCPUs (AMD EPYC, Intel Xeon).", "HSE06 single point, 4 runs (161 atoms): 545 to 1,214 s each on 16 vCPUs (AMD EPYC, Intel Xeon)."]}